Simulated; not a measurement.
{"formula": "Ti2Ni3Al", "space_group": "P4/mmm", "property": "electric field gradients and quadrupole couplings", "method": {"name": "r²SCAN", "program": "our DFT code", "known_error": "In our tests on 74 crystals, 83 quadrupole couplings of various elements lay typically 10% from the measured ones, and within 25% four times in five, though small ones can be far off."}, "notes": ["The gradients are for atoms at rest. Vzz is the tensor's principal value of largest size. A coupling is the size of eQVzz/h, for the isotope's tabulated quadrupole moment Q (Stone, IAEA, INDC(NDS)-0833, 2021). A site's number counts its element's sites in the structure's order."], "caution": "Some of these results are doubtful; see the notes after them.", "values": {"sites": {"Ti": {"Vzz_1e21_V_per_m2": -0.08, "asymmetry": 0.0, "isotope": "49Ti", "quadrupole_coupling_size_MHz": 0.497, "highest_NQR_line_MHz": 0.106}, "Ni1": {"Vzz_1e21_V_per_m2": -0.01}, "Ni2": {"Vzz_1e21_V_per_m2": -0.75, "asymmetry": 0.0, "isotope": "61Ni", "quadrupole_coupling_size_MHz": 2.95, "highest_NQR_line_MHz": 1.47}, "Al": {"Vzz_1e21_V_per_m2": -0.93, "asymmetry": 0.0, "Vzz_axis": "along c", "isotope": "27Al", "quadrupole_coupling_size_MHz": 3.31, "highest_NQR_line_MHz": 0.992}}}, "structure": {"cell": {"a": 2.929, "c": 8.991}, "sites": [["Ti", "2g", 0, 0, 0.1718], ["Ni", "1c", 0.5, 0.5, 0], ["Ni", "2h", 0.5, 0.5, 0.3399], ["Al", "1b", 0, 0, 0.5]], "relaxed_in": "r²SCAN", "starting_structure": "a calculated one from the Alexandria database"}, "ground_state": {"method": "r²SCAN", "program": "our DFT code", "energy_above_hull_meV_per_atom": 101, "magnetic_order": "none"}, "notes_on_the_results": {"notes": ["By Löwdin's projections, Al's p orbital along the axis of Vzz holds 0.99 electrons, and the two across it 0.83 each on average. These counts move charge from anions to cations, so they compare only between sites with like neighbours, and to about 0.03 electron. In our tests an imbalance of under 0.2 electron followed the gradient poorly.", "The gradient at Ni1 and Ni2 is less sure than the known error says. In our repeats of gradients over 0.3 × 10²¹ V/m² that passed our other checks, our DFT code's and VASP's sizes differed by over a quarter at 17 of 48 sites of Ni and 12 of 44 of Ir, against 4% of all others.", "At Ti, Ni1 and Ni2, a coarser mesh of k-points may change the gradient by up to a quarter, or by 0.04 × 10²¹ V/m² where it is small.", "At Ni1 the asymmetry comes out as 0.00, and 61Ni's coupling and highest NQR line as 0.033 and 0.017 MHz. Only Vzz is given as a value, and it shows only that the gradient is near zero, since in a metal so small a one may be mostly the k-mesh's noise."]}, "run_times": {"this_property": ["Our DFT code, r²SCAN single point with electric field gradients (6 atoms, 5,120 k-points): 16 s on 16 vCPUs (Intel Xeon).", "Our DFT code, r²SCAN single point with electric field gradients (6 atoms, 2,250 k-points): 25 s on 4 vCPUs (Intel Xeon).", "Our DFT code, r²SCAN single point (6 atoms, 1,152 k-points): 31 s on 4 vCPUs (Intel Xeon).", "Together these used 8.0 vCPU-minutes."]}}